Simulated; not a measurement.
{"formula": "CuPtF6", "space_group": "Cc", "property": "phonon spectrum", "method": {"name": "harmonic phonons by finite displacements in r²SCAN", "program": "The DFT code for the forces and phonopy 4.13 for the dynamical matrices, with our own scripts for the force constants, their interpolation and the sums", "known_error": "In our tests of r²SCAN on magnetic insulators, mostly with a U, the highest optical frequency at Γ, without any longitudinal shift, was typically 1% from the measured one and at worst 35% (17 crystals), and the entropy, which lacks the spins' part, up to 22% too low (4). Those tests had phonopy's usual interpolation, and not this one, which hasn't been tested against measurement. It's least sure for the softest sound waves, which it can make too stiff or too soft, and so for the displacements, above all in layers, chains or molecules."}, "notes": ["The force constants are from frozen waves at 6 distinct wavevectors, on a superlattice that is at least 9 Å across.", "The LO–TO splitting is from Born charges and ε∞ found by perturbation theory with PBEsol+U, on the crystal as relaxed in PBEsol+U, with a U of 7 eV on Cu, so the longitudinal modes and the highest frequency are less sure than the rest.", "The optical frequencies at Γ are without the shift of the longitudinal modes.", "On a superlattice under 10 Å across the displacements may be off by 5% or more, since it has few of the long waves on which they rest.", "The sums over the modes are given whether or not the crystal survives to each temperature, and leave out anharmonicity, thermal expansion and the spins' part.", "An instability between the calculated wavevectors could be missed, as could a weak one to a uniform strain.", "The Debye temperature is that of a Debye spectrum with the same mean frequency, and can lie far from the usual one, which rests on the sound waves.", "Wavevectors q are in the reciprocal axes of the conventional cell. After ≡ comes the shortest equivalent one.", "The values leave out spin–orbit coupling.", "The remaining notes are on the crystal's structure and ground state.", "r²SCAN can choose the wrong magnetic order, or give one to a crystal that really has none."], "caution": "The crystal's structure or ground state is in some doubt; see the notes after the results.", "structure": {"cell": {"a": 4.86, "b": 8.463, "c": 9.296, "beta": 90.16}, "sites": [["Cu", "4a", 0, 0.1677, 0], ["Pt", "4a", 0.0138, 0.4823, 0.7496], ["F", "4a", 0.1714, 0.3164, 0.8745], ["F", "4a", 0.1799, 0.355, 0.3713], ["F", "4a", 0.1938, 0.012, 0.3707], ["F", "4a", 0.3429, 0.1747, 0.1251], ["F", "4a", 0.3452, 0.4833, 0.6263], ["F", "4a", 0.3617, 0.1461, 0.6293]], "relaxed_in": "r²SCAN", "starting_structure": "a calculated one from the Alexandria database"}, "values": {"has_imaginary_modes": false, "highest_frequency_cm-1": 628, "optical_frequencies_at_gamma_cm-1": [27, 75, 101, 108, 122, 138, 142, 146, 165, 170, 193, 194, 201, 207, 215, 217, 225, 235, 236, 245, 252, 254, 267, 274, 279, 281, 306, 323, 349, 358, 359, 389, 394, 488, 535, 545, 552, 555, 556, 565, 576, 587, 590, 593, 623], "highest_longitudinal_frequency_at_gamma_cm-1": 628, "frequencies_at_zone_boundary_cm-1": {"q = (0, 0, 1/2)": [22, 22, 47, 47, 72, 72, 119, 119, 131, 131, 164, 164, 183, 183, 196, 196, 213, 213, 224, 224, 231, 231, 258, 258, 265, 265, 273, 273, 289, 289, 340, 340, 360, 360, 391, 391, 509, 509, 545, 545, 571, 571, 578, 578, 589, 589, 622, 622], "q = (1/2, 1/2, 0)": [46, 64, 79, 87, 91, 102, 112, 118, 122, 137, 140, 148, 152, 162, 175, 184, 195, 216, 227, 228, 236, 245, 251, 253, 265, 269, 272, 280, 285, 302, 320, 344, 359, 369, 392, 398, 493, 539, 551, 554, 557, 566, 569, 577, 590, 593, 598, 613], "q = (1, 0, 0) ≡ (0, 1, 0)": [56, 64, 77, 90, 97, 105, 113, 114, 126, 138, 141, 150, 152, 164, 171, 189, 194, 219, 221, 230, 239, 239, 247, 252, 258, 264, 270, 285, 292, 305, 318, 346, 360, 361, 395, 398, 493, 539, 551, 557, 558, 559, 566, 578, 593, 594, 596, 611], "q = (1/2, 1/2, 1/2)": [62, 76, 78, 82, 93, 95, 116, 118, 124, 133, 140, 151, 155, 159, 177, 183, 194, 199, 230, 232, 236, 242, 253, 261, 264, 268, 276, 280, 286, 293, 331, 340, 358, 369, 389, 399, 517, 524, 546, 548, 566, 567, 573, 579, 591, 592, 602, 604], "q = (1, 0, 1/2) ≡ (0, 1, 1/2)": [65, 65, 83, 83, 97, 97, 125, 125, 130, 130, 146, 146, 150, 150, 181, 181, 199, 199, 232, 232, 237, 237, 249, 249, 268, 268, 275, 275, 292, 292, 340, 340, 359, 359, 396, 396, 516, 516, 548, 548, 568, 568, 575, 575, 593, 593, 600, 600]}, "dispersion_cm-1": {"(ζ, 0, 0)": {"ζ = 0": [0, 0, 0, 27, 75, 101, 108, 122, 138, 142, 146, 165, 176, 193, 198, 206, 207, 215, 217, 226, 235, 236, 246, 252, 254, 267, 274, 279, 281, 306, 323, 353, 359, 360, 390, 394, 488, 536, 551, 553, 555, 565, 576, 584, 590, 591, 614, 623], "ζ = 1/2*": [56, 67, 80, 84, 87, 97, 116, 121, 137, 138, 141, 148, 152, 157, 171, 187, 189, 213, 231, 232, 241, 242, 249, 254, 264, 271, 271, 276, 287, 305, 322, 342, 361, 366, 395, 396, 509, 519, 549, 549, 554, 567, 576, 578, 589, 594, 602, 609], "ζ = 1": [56, 64, 77, 90, 97, 105, 113, 114, 126, 138, 141, 150, 152, 164, 171, 189, 194, 219, 221, 230, 239, 239, 247, 252, 258, 264, 270, 285, 292, 305, 318, 346, 360, 361, 395, 398, 493, 539, 551, 557, 558, 559, 566, 578, 593, 594, 596, 611]}, "(0, ζ, 0)": {"ζ = 0": [0, 0, 0, 48, 75, 101, 108, 122, 140, 142, 147, 170, 182, 194, 198, 201, 207, 215, 217, 225, 236, 236, 245, 252, 254, 267, 274, 279, 283, 306, 324, 349, 358, 359, 389, 396, 524, 535, 545, 552, 556, 565, 576, 583, 587, 593, 606, 623], "ζ = 1/2*": [36, 48, 51, 68, 86, 103, 117, 128, 137, 140, 150, 158, 169, 174, 177, 187, 202, 216, 224, 230, 237, 244, 246, 254, 260, 266, 271, 276, 284, 308, 322, 351, 355, 362, 392, 395, 511, 536, 547, 550, 553, 568, 575, 579, 588, 592, 609, 612], "ζ = 1": [56, 64, 77, 90, 97, 105, 113, 114, 126, 138, 141, 150, 152, 164, 171, 189, 194, 219, 221, 230, 239, 239, 247, 252, 258, 264, 270, 285, 292, 305, 318, 346, 360, 361, 395, 398, 493, 539, 551, 557, 558, 559, 566, 578, 593, 594, 596, 611]}, "(0, 0, ζ)": {"ζ = 0": [0, 0, 0, 27, 75, 101, 108, 122, 138, 142, 146, 165, 171, 193, 195, 207, 212, 217, 220, 225, 235, 241, 245, 252, 254, 267, 274, 279, 281, 306, 323, 352, 358, 359, 390, 394, 488, 535, 545, 555, 556, 565, 576, 583, 589, 590, 623, 627], "ζ = 1/4*": [14, 16, 34, 36, 65, 102, 109, 112, 135, 139, 160, 167, 169, 191, 192, 209, 210, 217, 221, 221, 232, 237, 250, 256, 259, 270, 273, 278, 279, 301, 329, 349, 359, 359, 390, 393, 494, 527, 543, 551, 563, 571, 575, 582, 589, 590, 622, 625], "ζ = 1/2": [22, 22, 47, 47, 72, 72, 119, 119, 131, 131, 164, 164, 183, 183, 196, 196, 213, 213, 224, 224, 231, 231, 258, 258, 265, 265, 273, 273, 289, 289, 340, 340, 360, 360, 391, 391, 509, 509, 545, 545, 571, 571, 578, 578, 589, 589, 622, 622]}}, "density_of_states": {"bin_width_cm-1": 40, "percent_of_modes": [1, 7, 7, 11, 10, 9, 14, 5, 6, 6, 0, 0, 2, 8, 11, 4]}, "mean_frequency_cm-1": 301, "mean_frequency_by_element_cm-1": {"Cu": 205, "Pt": 193, "F": 335}, "debye_temperature_of_the_mean_frequency_K": 577, "widest_gap_cm-1": 87, "branch_groups": [{"branches": 30, "range_cm-1": [0, 308], "kinetic_energy_percent": {"F": 68, "Cu": 17, "Pt": 16}}, {"branches": 4, "range_cm-1": [318, 369], "kinetic_energy_percent": {"F": 86}}, {"branches": 2, "range_cm-1": [388, 401], "kinetic_energy_percent": {"F": 69, "Cu": 26}}, {"branches": 12, "range_cm-1": [488, 628], "kinetic_energy_percent": {"F": 91}}], "zero_point_energy_meV_per_atom": 55.9, "vibrational_free_energy_meV_per_atom": {"50 K": 56, "100 K": 53, "200 K": 42, "298 K": 22, "600 K": -78, "1000 K": -267}, "vibrational_entropy_J_per_K_mol_atoms": {"50 K": 2.0, "100 K": 6.6, "200 K": 15.9, "298 K": 23.4, "600 K": 38.9, "1000 K": 51.2}, "isochoric_heat_capacity_J_per_K_mol_atoms": {"50 K": 3.9, "100 K": 9.7, "200 K": 17.0, "298 K": 20.4, "600 K": 23.6, "1000 K": 24.4}, "isochoric_specific_heat_at_298_K_J_per_g_K": 0.438, "mean_on_site_force_constant_N_per_m": {"Cu": 201, "Pt": 797, "F": 158}, "rms_displacement_along_one_axis_at_298_K_Å": {"Cu": 0.091, "Pt": 0.083, "F": 0.114}, "rms_displacement_along_one_axis_at_0_K_Å": {"Cu": 0.042, "Pt": 0.03, "F": 0.062}, "rms_displacement_by_axis_at_298_K_Å": {"Cu": {"a": 0.093, "b": 0.097, "c": 0.084}, "Pt": {"a": 0.089, "b": 0.081, "c": 0.077}, "F": {"a": 0.115, "b": 0.111, "c": 0.116}}}, "ground_state": {"method": "r²SCAN", "program": "dft", "energy_above_hull_meV_per_atom": 0, "magnetic_order": "ferromagnetic", "kind_of_order_is_decided_in_this_method": false}, "notes_on_the_results": {"notes": ["For the interpolation, each force constant, apart from the dipoles' part, which is summed by Ewald's method, is shared among its pair's periodic images, with weights that fall as the seventh power of their distance, and the shares are then adjusted to meet Born and Huang's conditions of rotational invariance and zero stress. That leaves the modes at the superlattice's own wavevectors as they were calculated.", "The zone's boundary is listed only where a wave doubles the cell. The softest mode there has 56% of its kinetic energy on Pt, 32% on F and 12% on Cu, and moves the atoms mostly along a.", "The forces are those of its calculated ferromagnetic order at 0 K.", "The dispersion's lines are in the reciprocal axes of the conventional cell, and run from Γ up to the wave that doubles the primitive cell. A point with * is interpolated, which is least sure for the lowest branches, and can make a real mode imaginary, or an imaginary one real. At ζ = 0 the longitudinal modes have their shift for that direction. On a superlattice under 10 Å across, a low mode with * can be off by half or more, as one was in our test of HfVGe.", "The remaining notes are on the crystal's structure and ground state.", "The crystal's relaxation began in space group P-31c with 16 atoms in the primitive cell, and didn't keep that symmetry.", "Without a U, the gap in r²SCAN of a compound with moments on an open d shell can be several times too narrow."]}, "run_times": {"this_property": ["r²SCAN single point, 217 runs (spin-polarised): from 29 s (16 atoms, 336 k-points) to 4.7 min (32 atoms, 168 k-points) on 16 vCPUs, summing to 6.4 h.", "PBEsol+U single point, 2 runs (32 atoms, 24 k-points, spin-polarised): 14 to 86 s each on 4 vCPUs.", "PBEsol+U single point, 2 runs (spin-polarised): 18 s (16 atoms, 240 k-points) and 44 s (32 atoms, 96 k-points) on 16 vCPUs (AMD EPYC).", "PBEsol+U search for the lowest filling of the orbitals (32 atoms, 12 k-points, spin-polarised, light settings): 3.8 min on 4 vCPUs (AMD EPYC).", "PBEsol+U relaxation (32 atoms, 24 k-points, spin-polarised, 9 steps): 54 s on 16 vCPUs (Intel Xeon).", "PBEsol+U single point with band energies, 2 runs (16 atoms, 240 k-points, spin-polarised): 30 s (bands at 40 k-points) and 53 s (bands at 106 k-points) on 16 vCPUs (Intel Xeon).", "PBEsol+U DFPT permittivity and Born charges with their ground state (16 atoms, 120 k-points, further k-points of its own for the field's response, spin-polarised): 60 s on 16 vCPUs (AMD EPYC).", "phonopy, phonon spectrum and thermal properties from given force constants (16 atoms): 7 s on 4 vCPUs (AMD EPYC).", "phonopy, phonon spectrum and thermal properties from given force constants (16 atoms): 38 s on 1 vCPU (Intel Xeon).", "phonopy, phonon density of states from given force constants (16 atoms): 16 s on 1 vCPU (Intel Xeon).", "phonopy, phonon dispersion from given force constants (16 atoms): 1 s on 1 vCPU (Intel Xeon).", "Together these used 103 vCPU-hours."]}}